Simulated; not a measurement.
{"formula": "Ga3Sn(BO3)4", "space_group": "R32", "property": "band gap and magnetic moments under pressure", "method": {"name": "r²SCAN, from cells of slightly less and more volume with the shape and atoms relaxed, at 0 K", "program": "dft", "known_error": "In our tests of r²SCAN on nine mostly stiff crystals without moments, the gap's dE/d ln V was on average 1.0 eV from the measured one and its dE/dP 7 meV per GPa, though a soft crystal's error per GPa can be many times that, and those tests say nothing of a magnet's slopes."}, "notes": ["The slopes leave out spin–orbit coupling, which can change them.", "The remaining notes are on the crystal's structure and ground state.", "A non-collinear magnetic order, of which none was calculated, may be lower.", "r²SCAN can choose the wrong magnetic order, or give one to a crystal that really has none."], "caution": "Some of these results are doubtful; see the notes after them.", "structure": {"cell": {"a": 9.467, "c": 7.398}, "sites": [["Ga", "9d", 0.552, 0, 0], ["Sn", "3a", 0, 0, 0], ["B", "3b", 0, 0, 0.5], ["B", "9e", 0.4482, 0, 0.5], ["O", "9e", 0.5925, 0, 0.5], ["O", "9e", 0.8545, 0, 0.5], ["O", "18f", 0.0275, 0.2137, 0.1817]], "relaxed_in": "r²SCAN", "starting_structure": "a calculated one from the Alexandria database"}, "values": {"gap_slope_with_pressure_meV_per_GPa": 1.8, "gap_slope_with_log_volume_eV": -0.32, "least_direct_gap_slope_with_log_volume_eV": -0.58, "log_moment_slope_with_log_volume": null, "hydrostatic_bulk_modulus_GPa": 181}, "ground_state": {"method": "r²SCAN", "program": "dft", "energy_above_hull_meV_per_atom": 75, "band_gap_eV": 0.25, "band_gap_with_spin_orbit_eV": 0.25, "magnetic_order": "antiferromagnetic"}, "notes_on_the_results": {"notes": ["With 1% less and more volume (steps of 0.01 in ln V), and the shape and atoms relaxed, in the same magnetic order, the pressure changes by +1.85 and −1.77 GPa, which is a bulk modulus of 181 GPa. Each 1% of volume changes a by 0.22% and c by 0.57%.", "The r²SCAN gap changes by +3 meV when squeezed and by −3 meV when stretched, so dE/d ln V is −0.32 eV and dE/dP is 1.8 meV per GPa.", "The least direct gap changes by +6 meV when squeezed and by −6 meV when stretched, so its dE/d ln V is −0.58 eV and its dE/dP is 3.2 meV per GPa.", "The moments are too weak for a slope, at 0.045 μB per atom. From the squeezed cell to the stretched one, the integral of the spin density's size is 0.045, 0.045 and 0.045 μB per atom.", "A slope of under 1 eV in the volume is within the method's error, so even its sign is unsure.", "The remaining notes are on the crystal's structure and ground state.", "In r²SCAN, a gap as narrow as this crystal's is often half the real one, or less.", "By the formula's charges, its Sn has a partly filled s shell, so in the real crystal those ions may split into two valences, and have no moments. In our tests the lowest forms of BaBiO₃, SrBiO₃ and BiO₂ had two Bi sites and no moments."]}, "run_times": {"this_property": ["r²SCAN relaxation in a fixed cell, 5 runs (40 atoms, 5×5×5 k-mesh, spin-polarised): from 28 s (1 step) to 57 s (6 steps) on 16 vCPUs (AMD EPYC), summing to 3.7 min.", "r²SCAN single point with band energies, 3 runs (40 atoms, 5×5×5 k-mesh, bands at 51 k-points, spin-polarised): 46 to 53 s each on 16 vCPUs (AMD EPYC), summing to 2.5 min.", "Together these used 98 vCPU-minutes."]}}